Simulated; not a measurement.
{"formula": "LaRh2IrB", "space_group": "P4/mmm", "property": "optical response and colour of a metal", "method": {"name": "r²SCAN", "program": "dft", "known_error": "In our tests on 21 metals, its reflectance near 633 nm missed the measured one by 4 percentage points in the median, but by 19 to 28 in copper, TiN and AuAl₂, and in an earlier test by 38 in VN."}, "notes": ["The spectrum is that of independent particles, without local fields or spin–orbit coupling. The free electrons' damping isn't calculated, but taken as 0.1 eV. The transitions between bands are smeared by 0.1 eV, and their lifetimes, which would smooth peaks and dips, are left out.", "A reflectance is a flat surface's at normal incidence, and the colour is that of its mirror reflection in daylight. They and ε are means over polarisations. The film is free-standing and has that mean ε, and the sunlight is AM1.5G. The sphere is far smaller than the wavelength, and a value for a range is a mean over photon energy.", "These are the figures of the magnetic order that is given, and can change much with that order. The plasma energy and colour can be far off if the moments are false. r²SCAN misplaces the f levels of La, so the transitions from or to them are unreliable.", "The lowest plasmon is taken as the first energy at which ε₁ rises through zero with an ε₂ under 2, or under 5 if that zero is sharp. The strongest peak of energy loss can lie far higher. Over 8 eV ε₁ often grazes zero, so the plasmon can be many eV wide, and another zero could have counted. Its energy hasn't been tested against measurement."], "caution": "The crystal's structure or ground state is in some doubt; see the notes after the results.", "values": {"unscreened_plasma_energy_of_free_electrons_eV": 4.01, "least_unscreened_plasma_energy_over_polarisations_eV": 3.94, "polarisation_of_plasmon_and_onset": "none, as they are those of the mean ε", "lowest_plasmon_eV": 13.69, "interband_onset_eV": null, "reflectance_percent": {"450 nm": 50, "550 nm": 50, "633 nm": 51, "650 nm": 51}, "permittivity_at_633_nm": {"ε1": 8.1, "ε2": 22}, "interband_ε2": {"0.5 eV": 18, "0.75 eV": 12, "1 eV": 8.4, "1.25 eV": 16, "1.5 eV": 26, "2 eV": 21, "3 eV": 15, "5 eV": 12}, "colour_CIELAB": {"L*": 77, "a*": -2, "b*": 0, "C*": 2}, "sunlight_absorbed_by_an_opaque_piece_percent": 49, "daylight_through_a_10_nm_film_percent": 20, "width_of_hyperbolic_range_eV": 0.0, "absorption_of_a_small_sphere_in_water_um2_per_um3": {"400 to 700 nm": 12, "700 to 1350 nm": 3.8}, "mean_interband_ε2_from_800_to_2500_nm": 15}, "structure": {"cell": {"a": 4.299, "c": 4.214}, "sites": [["La", "1a", 0, 0, 0], ["Rh", "2e", 0, 0.5, 0.5], ["Ir", "1c", 0.5, 0.5, 0], ["B", "1d", 0.5, 0.5, 0.5]], "relaxed_in": "r²SCAN", "starting_structure": "a calculated one from the Alexandria database"}, "ground_state": {"method": "r²SCAN", "program": "dft", "energy_above_hull_meV_per_atom": 44, "magnetic_order": "ferromagnetic", "kind_of_order_is_decided_in_this_method": false}, "notes_on_the_results": {"notes": ["The free electrons' plasma energy is 4.01 eV (4.0 across c and 3.9 along c). The mean ε₁ first rises through zero at 0.85 eV, but with an ε₂ of 13 that is too damped to count as a plasmon. The lowest zero that is sharp, or has little loss, is the plasmon at 13.69 eV. By axis, the lowest plasmons are: 7.94 eV (a zero at 0.84 eV is too damped) across c and none under 8 eV (a zero at 0.87 eV is too damped) along c.", "Up to 8 eV, the mean ε₂ of the transitions between bands has local peaks of 25 at 1.6 eV and 14 at 5.6 eV. It is already over 1 at 0.3 eV, the lowest energy that is looked at, so no onset is given. A clear window, in which it stays under 1 just above the plasmon, is looked for only where the plasmon lies under 5 eV.", "At 633 nm, depending on the polarisation, it reflects 52% across c and 49% along c, a contrast of 2 points by the unrounded values.", "Between 0.5 and 5 eV, a small sphere of it in water absorbs with its most prominent peak at 0.88 eV, where its cross-section for each volume is 6.5 μm² per μm³ and ε is 0.72 + 11i for the polarisation that absorbs most. By 5 eV that cross-section has risen further, to 36. The sphere's plasmon needs ε₁ near −3.5 and a small ε₂.", "From 2.61 eV to 2.73 eV, ε₁ is negative for one polarisation and positive for another, and that is the widest of several such stretches. But to count as hyperbolic it has to be larger in size than ε₂ in both, and no such range is 0.05 eV wide. Within that stretch it comes nearest at 2.68 eV, where ε is −0.17 + 17i across c and 4.5 + 20i along c.", "The remaining notes are on the crystal's structure and ground state.", "The magnetic order is undecided, since the lowest states are too close to rank with confidence. DFT often gives a metal weak moments that the real one lacks, so this one's may not be real.", "The moments vanish in a run with spin–orbit coupling, so the magnetic order that is given may exist only without it."]}, "run_times": {"this_property": ["r²SCAN single point with independent-particle optics (5 atoms, 1,024 k-points, 85 bands, k·p interpolation between the k-points, spin-polarised): 2.0 min on 4 vCPUs (AMD EPYC)."]}}